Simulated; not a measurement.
{"formula": "Sc3HfCu4", "space_group": "R-3m", "property": "Bader charges", "method": {"name": "r²SCAN, with Bader's analysis of the density", "program": "our DFT code", "known_error": "In our tests on over 100 crystals, our DFT code's and VASP's mean charges of an element differed by 0.01 e in the median, and by about 0.3 e at most, in perchlorates, where our DFT code's match a calculation with all the electrons."}, "notes": ["Sites are numbered by element in the order of the structure's list, and are given only where an element's atoms differ by 0.05 e or more.", "A Bader charge is not an oxidation state: in a salt it's usually smaller, and in an alloy it also counts how the atoms share the space.", "Our own script averages the atoms' charges, and gives any maximum of the density on a bond between two like atoms of a non-metal or metalloid to those atoms.", "Electrons between the atoms, as in an electride, count as an atom's unless the density has a maximum there.", "The values leave out spin–orbit coupling."], "structure": {"cell": {"a": 4.573, "c": 22.382}, "sites": [["Sc", "3a", 0, 0, 0], ["Sc", "6c", 0, 0, 0.2519], ["Hf", "3b", 0, 0, 0.5], ["Cu", "6c", 0, 0, 0.128], ["Cu", "6c", 0, 0, 0.3776]], "relaxed_in": "r²SCAN", "starting_structure": "a calculated one from the Alexandria database"}, "values": {"mean_charges_e": {"Sc": 1.5, "Hf": 1.34, "Cu": -1.46}, "charges_of_unlike_sites_e": {"Cu1": -1.38, "Cu2": -1.55}, "mean_basin_volumes_Å3": {"Sc": 11.5, "Hf": 15.8, "Cu": 21.2}}, "ground_state": {"method": "r²SCAN", "program": "our DFT code", "energy_above_hull_meV_per_atom": 26, "magnetic_order": "none"}, "run_times": {"this_property": ["Our DFT code, r²SCAN single point with Bader charges (8 atoms, 864 k-points): 33 s on 4 vCPUs (AMD EPYC)."]}}